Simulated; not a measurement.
{"formula": "Al2O3", "space_group": "R-3c", "property": "a dopant's or impurity's charge states, levels and formation energy", "of": {"defect": "interstitial As"}, "series": ["Guests between the atoms in Al2O3 (R-3c)", "As between the atoms in different crystals"], "results": {"r²SCAN": {"method": {"name": "r²SCAN supercell at one k-point, searched from several starting structures in PBEsol, with more supplied afterwards, corrected for its size, and set against HSE06's band edges, with the energies of the states that are stable or nearly so from a larger supercell of 190 atoms", "program": "VASP 6.6.1 for the supercells and the alignment of the band edges, and our DFT code for the host's permittivities, gap in HSE06 and competing phases, with our own scripts for the search, the relaxations and the size correction", "known_error": "As it's run here, against 10 measured levels of interstitials (all in Si or Ge), this method was 0.08 eV off on average, or 7% of the gap (18% at worst), where guessing mid-gap is 27% off. Any that it didn't find in the gap (2) count as at its edge. That passed our mark. The tests of the method as it's run here weren't blind: the calculation, and our rules for which values count, were refined after results on those cases had been seen, though nothing was fitted to them. Formation energies were checked only for 8 interstitial 3d metals in Si, and were 0.43 eV (16%) from measured ones on average, and mostly too low.", "formation_energies": "They are VASP's, all lowered by 0.12 eV, which is our DFT code's difference from it on single points at a charge of +3, each with its own elements. That is because VASP's PAW files here are lighter. At a charge of +5 the shifted energy still lies about 0.12 eV above our DFT code's."}, "values": {"host_band_gap_in_HSE06_eV": 8.11, "stable_charges": [5, 3, 1, -3], "further_charges_may_be_stable": true, "transition_levels": [{"charges": "+5/+3", "above_valence_band_eV": 1.95, "below_conduction_band_eV": 6.16}, {"charges": "+3/+1", "above_valence_band_eV": 4.3, "below_conduction_band_eV": 3.81}, {"charges": "+1/-3", "above_valence_band_eV": 5.68, "below_conduction_band_eV": 2.43}], "formation_energy_with_fermi_level_at_valence_band_top_eV": {"+5": -6.03, "+4": -4.06, "+3": -2.14, "+2": 2.77, "+1": 6.46, "-1": 18.07, "-2": 24.01, "-3": 29.16}, "formation_energy_with_fermi_level_in_mid_gap_eV": 10.03, "growth_for_these_energies": {"favours_the_defect": "most", "chemical_potentials_from_elements_at_0_K_eV": {"As": 0.0}, "in_equilibrium_with": ["elemental As"]}, "capture_of_a_carrier": {"charge_before": 5, "captures": "electron", "zero_phonon_line_eV": 6.14, "relaxation_energy_eV": 2.43, "mean_phonon_energy_meV": null, "huang_rhys_factor": null, "classical_barrier_to_nonradiative_capture_eV": null, "emission_peak_if_radiative_eV": 3.72, "emission_width_at_300_K_eV": 1.12}}, "bader_charges": {"method": "Bader's partition of r²SCAN's density in our DFT code, on VASP's structures and spins, in units of e. They are usually much smaller than formal charges.", "by_the_cell's_charge": {"+5": {"guest": 2.91, "nearest_neighbours": [{"element": "O", "count": 6, "mean_charge": -1.51, "in_the_perfect_crystal": -1.73}]}, "+3": {"guest": 1.76, "nearest_neighbours": [{"element": "O", "count": 3, "mean_charge": -1.48, "in_the_perfect_crystal": -1.73}]}, "+1": {"guest": 0.43, "nearest_neighbours": [{"element": "Al", "count": 2, "mean_charge": 2.54, "in_the_perfect_crystal": 2.6}, {"element": "O", "count": 3, "mean_charge": -1.55, "in_the_perfect_crystal": -1.73}]}, "−3": {"guest": -2.26, "nearest_neighbours": [{"element": "Al", "count": 4, "mean_charge": 2.54, "in_the_perfect_crystal": 2.6}]}}}, "second_code": {"method": "Our DFT code repeated the stable states in r²SCAN as single points on VASP's structures and spins, with its own PAW files and its own energies of the elements. It then searched each for a lower electronic state, with the spin free and the atoms held. The structures, the band edges, any change in a larger supercell and any hydrogen-like estimate are taken from the first calculation, so those aren't checked.", "levels_above_valence_band": {"(+5/+3)": {"VASP_eV": 1.95, "dft_eV": 2.0, "difference_as_percent_of_the_gap": 0.7}, "(+3/+1)": {"VASP_eV": 4.3, "dft_eV": 4.32, "difference_as_percent_of_the_gap": 0.2}, "(+1/−3)": {"VASP_eV": 5.68, "dft_eV": 5.65, "difference_as_percent_of_the_gap": -0.3}}, "formation_energy_from_the_elements_in_mid_gap": {"VASP_eV": 10.15, "dft_eV": 10.03, "difference_as_percent": -1.2}, "search_by_charge": {"+5": "It found no state more than 0.05 eV lower.", "+3": "It found no state more than 0.05 eV lower.", "+1": "It found no state more than 0.05 eV lower.", "−3": "It found no state more than 0.05 eV lower."}}, "g0w0": {"method": "Our DFT code ran G₀W₀ from r²SCAN, without spin–orbit coupling, on the host's own cell, with a k-mesh of 3×3×3, and on the defect's closed shells, with the supercell's 80 sites and one k-point. A closed shell's quasiparticle gives the level with the atoms held, and our own code corrects that for the cell's size, taking its charge as a point. VASP's energy of the relaxation that follows is added where an electron leaves, and subtracted where one arrives. A level that takes several electrons at once is the mean of its steps. These levels weren't converged in the cell's size or checked against measurements, and a d or f level can depend strongly on the functional from which G₀W₀ starts.", "host's_gap_eV": 9.68, "levels": {"(+5/+3)": {"r²SCAN's_level_as_percent_of_HSE06's_gap": 24, "G₀W₀'s_level_above_its_valence_band_eV": 2.53, "as_percent_of_its_gap": 26, "steps": [{"from_charge": 5, "to_charge": 4, "G₀W₀'s_level_with_the_atoms_held_eV": 5.14, "change_in_a_larger_supercell_eV": 0.28}, {"from_charge": 3, "to_charge": 4, "G₀W₀'s_level_with_the_atoms_held_eV": 1.03, "r²SCAN's_relaxation_energy_in_the_first_supercell_eV": 1.35, "change_in_a_larger_supercell_eV": -0.07}]}, "(+3/+1)": {"r²SCAN's_level_as_percent_of_HSE06's_gap": 53, "G₀W₀'s_level_above_its_valence_band_eV": 5.0, "as_percent_of_its_gap": 52, "steps": [{"from_charge": 3, "to_charge": 2, "G₀W₀'s_level_with_the_atoms_held_eV": 8.88, "r²SCAN's_relaxation_energy_in_the_first_supercell_eV": 2.99, "change_in_a_larger_supercell_eV": -0.04}, {"from_charge": 1, "to_charge": 2, "G₀W₀'s_level_with_the_atoms_held_eV": 2.42, "r²SCAN's_relaxation_energy_in_the_first_supercell_eV": 1.78, "change_in_a_larger_supercell_eV": -0.05}]}, "(+1/−3)": {"r²SCAN's_level_as_percent_of_HSE06's_gap": 70, "G₀W₀'s_level_above_its_valence_band_eV": 6.42, "as_percent_of_its_gap": 66, "steps": [{"from_charge": 1, "to_charge": 0, "G₀W₀'s_level_with_the_atoms_held_eV": 9.79, "r²SCAN's_relaxation_energy_in_the_first_supercell_eV": 1.71}, {"from_charge": -1, "to_charge": 0, "G₀W₀'s_level_with_the_atoms_held_eV": 3.75, "r²SCAN's_relaxation_energy_in_the_first_supercell_eV": 1.54, "change_in_a_larger_supercell_eV": -0.15}, {"from_charge": -1, "to_charge": -2, "G₀W₀'s_level_with_the_atoms_held_eV": 9.66, "r²SCAN's_relaxation_energy_in_the_first_supercell_eV": 3.15, "change_in_a_larger_supercell_eV": 0.17}, {"from_charge": -3, "to_charge": -2, "G₀W₀'s_level_with_the_atoms_held_eV": 4.62, "r²SCAN's_relaxation_energy_in_the_first_supercell_eV": 1.2, "change_in_a_larger_supercell_eV": -0.02}]}}}}, "HSE06": {"method": {"name": "HSE06 supercell at one k-point, with the atoms relaxed from where r²SCAN left them after a search in PBEsol, and from the structures that were supplied afterwards, and corrected for its size, with r²SCAN's changes of energy in a larger supercell of 190 atoms", "program": "Our DFT code, after the semilocal runs in VASP 6.6.1, with our own scripts for the search, the relaxations and the size correction", "known_error": "As it's run here, against 9 measured levels of interstitials (all in Si or Ge), this method was 0.13 eV off on average, or 12% of the gap (28% at worst), where guessing mid-gap is 26% off. Any that it didn't find in the gap (2) count as at its edge. That missed our pass mark, since it lacked over a fifth of the levels. It gave no value for 1 more. The tests of the method as it's run here weren't blind: the calculation, and our rules for which values count, were refined after results on those cases had been seen, though nothing was fitted to them."}, "values": {"host_band_gap_eV": 8.12, "stable_charges": [5, 3, 1, -3], "transition_levels": [{"charges": "+5/+3", "above_valence_band_eV": 1.93, "below_conduction_band_eV": 6.19}, {"charges": "+3/+1", "above_valence_band_eV": 4.27, "below_conduction_band_eV": 3.85}, {"charges": "+1/-3", "above_valence_band_eV": 5.59, "below_conduction_band_eV": 2.53}]}}, "DD-RSH-CAM": {"method": {"name": "DD-RSH-CAM supercell at one k-point, with the atoms relaxed from where r²SCAN left them after a search in PBEsol, and from the structures that were supplied afterwards, and corrected for its size, with r²SCAN's changes of energy in a larger supercell of 190 atoms", "program": "Our DFT code, after the semilocal runs in VASP 6.6.1, with our own scripts for the search, the relaxations and the size correction", "known_error": "As it's run here, against 9 measured levels of interstitials (all in Si or Ge), this method was 0.23 eV off on average, or 20% of the gap (54% at worst), and mostly too high, where guessing mid-gap is 26% off. Any that it didn't find in the gap (2) count as at its edge. That missed our pass mark, since it lacked over a fifth of the levels. It gave no value for 1 more. The tests of the method as it's run here weren't blind: the calculation, and our rules for which values count, were refined after results on those cases had been seen, though nothing was fitted to them."}, "values": {"host_band_gap_eV": 9.99, "stable_charges": [5, 3, 1, -3], "transition_levels": [{"charges": "+5/+3", "above_valence_band_eV": 3.3, "below_conduction_band_eV": 6.69}, {"charges": "+3/+1", "above_valence_band_eV": 5.53, "below_conduction_band_eV": 4.46}, {"charges": "+1/-3", "above_valence_band_eV": 6.92, "below_conduction_band_eV": 3.07}]}}}, "formation_energy_from_the_elements_in_mid_gap": {"about": "The guest comes from its element at 0 K, and any atom that it replaces returns to its own, so no compound limits their chemical potentials. The Fermi level is in the middle of HSE06's gap, and each method has its own lowest charge there. The elements have r²SCAN's structures and magnetic orders in each method, but for weak moments and moves worth under 0.05 eV, and any change that r²SCAN found in a larger supercell is added in each. Unless it's noted otherwise, the r²SCAN and rev-vdW-DF2 values are VASP's, shifted by our DFT code's difference from it on single points in r²SCAN. The HSE06 value comes from the same code and supercells as its levels, with no dispersion forces. The rev-vdW-DF2 value comes from single points in VASP on r²SCAN's structures and spins, at each charge within 0.5 eV of the lowest in r²SCAN. HSE06's and rev-vdW-DF2's formation energies haven't been checked against measurements.", "r²SCAN": {"program": "VASP, shifted towards our DFT code", "charge": 3, "energy_eV": 10.03}, "HSE06": {"program": "our DFT code", "charge": 3, "energy_eV": 9.93, "by_charge_with_fermi_level_at_valence_band_top_eV": {"+5": -6.11, "+3": -2.25, "+1": 6.29, "−3": 28.65}}, "rev-vdW-DF2": {"program": "VASP, shifted towards our DFT code", "charge": 3, "energy_eV": 10.08}, "agreement": {"on_the_sign": "they agree", "spread_eV": 0.15, "spread_as_percent_of_the_mean_size": 1}}, "explaining_quantities": {"about": "These are for the first supercell, and the charges that came out stable, except those whose energy is only an estimate. Each functional relaxes from the last one's structure, and stops once it's predicted to gain under 8 meV more (16 in r²SCAN, after its first step), so distances may be a few hundredths of an Å off its own minimum, or still the last one's. One k-point can split bonds that should be equal, by as much as 6% for a soft centre in a narrow gap, and so a splitting of that size doesn't show a real distortion. A guest's move off its site may be false too. Orbitals are Kohn–Sham ones at the supercell's one k-point, which misses the band edges, and count from that functional's own valence-band top with no correction for the cell's charge, so they aren't transition levels. The nearest atoms needn't all be bonded.", "host_band_edges_on_r²SCAN's_structure_with_the_mean_potentials_aligned": {"r²SCAN": {"valence_band_top_eV": 0.0, "conduction_band_bottom_eV": 7.15}, "HSE06": {"valence_band_top_eV": -0.88, "conduction_band_bottom_eV": 7.23}}, "host_static_permittivity_in_r²SCAN_principal_values": [9.4, 9.4, 11.4], "r²SCAN": {"moments_and_shares": "within VASP's atomic spheres", "by_charge": {"+5": {"nearest_atoms_Å": {"O": [1.76, 1.79, 1.84, 1.86, 1.87, 2.02]}, "largest_move_of_a_host_atom_Å": 2.79, "the_cell's_moment_μB": 0, "highest_filled_orbital": {"eV": -0.35, "percent_on_the_guest": 0}, "lowest_empty_orbital": {"eV": 4.21, "percent_on_the_guest": 38}}, "+3": {"nearest_atoms_Å": {"O": [1.76, 1.76, 1.76], "Al": [2.34]}, "largest_move_of_a_host_atom_Å": 1.56, "the_cell's_moment_μB": 0, "highest_filled_orbital": {"eV": 2.0, "percent_on_the_guest": 33}, "lowest_empty_orbital": {"eV": 7.32, "percent_on_the_guest": 36}}, "+1": {"nearest_atoms_Å": {"O": [1.9, 1.9, 1.9], "Al": [2.26, 2.26]}, "largest_move_of_a_host_atom_Å": 0.94, "the_cell's_moment_μB": 0, "highest_filled_orbital": {"eV": 2.65, "percent_on_the_guest": 38}, "lowest_empty_orbital": {"eV": 7.64, "percent_on_the_guest": 10}}, "-3": {"nearest_atoms_Å": {"Al": [2.15, 2.16, 2.2, 2.22]}, "largest_move_of_a_host_atom_Å": 2.93, "the_cell's_moment_μB": 0, "highest_filled_orbital": {"eV": 3.08, "percent_on_the_guest": 53}, "lowest_empty_orbital": {"eV": 8.13, "percent_on_the_guest": 1}}}}, "HSE06": {"moments_and_shares": "Hirshfeld's and Voronoi's, in our DFT code", "by_charge": {"+5": {"nearest_atoms_Å": {"O": [1.75, 1.78, 1.83, 1.85, 1.86, 2.0]}, "the_cell's_moment_μB": 0, "highest_filled_orbital": {"eV": -0.37, "percent_on_the_guest": 0}, "lowest_empty_orbital": {"eV": 5.75, "percent_on_the_guest": 31}}, "+3": {"nearest_atoms_Å": {"O": [1.75, 1.75, 1.75], "Al": [2.35]}, "largest_move_of_a_host_atom_Å": 1.56, "the_cell's_moment_μB": 0, "highest_filled_orbital": {"eV": 2.29, "percent_on_the_guest": 31}, "lowest_empty_orbital": {"eV": 8.58, "percent_on_the_guest": 21}}, "+1": {"nearest_atoms_Å": {"O": [1.89, 1.89, 1.89], "Al": [2.26, 2.27]}, "largest_move_of_a_host_atom_Å": 0.94, "the_cell's_moment_μB": 0, "highest_filled_orbital": {"eV": 2.83, "percent_on_the_guest": 34}, "lowest_empty_orbital": {"eV": 8.7, "percent_on_the_guest": 3}}, "-3": {"nearest_atoms_Å": {"Al": [2.16, 2.17, 2.21, 2.23]}, "largest_move_of_a_host_atom_Å": 2.93, "the_cell's_moment_μB": 0, "highest_filled_orbital": {"eV": 3.39, "percent_on_the_guest": 48}, "lowest_empty_orbital": {"eV": 9.1, "percent_on_the_guest": 1}}}}, "DD-RSH-CAM": {"moments_and_shares": "Hirshfeld's and Voronoi's, in our DFT code", "by_charge": {"+5": {"nearest_atoms_Å": {"O": [1.75, 1.77, 1.82, 1.84, 1.85, 1.99]}, "the_cell's_moment_μB": 0, "highest_filled_orbital": {"eV": -0.39, "percent_on_the_guest": 0}, "lowest_empty_orbital": {"eV": 8.26, "percent_on_the_guest": 31}}, "+3": {"nearest_atoms_Å": {"O": [1.73, 1.73, 1.73], "Al": [2.34]}, "largest_move_of_a_host_atom_Å": 1.55, "the_cell's_moment_μB": 0, "highest_filled_orbital": {"eV": 2.62, "percent_on_the_guest": 34}, "lowest_empty_orbital": {"eV": 10.71, "percent_on_the_guest": 9}}, "+1": {"nearest_atoms_Å": {"O": [1.89, 1.89, 1.89], "Al": [2.26, 2.26]}, "largest_move_of_a_host_atom_Å": 0.94, "the_cell's_moment_μB": 0, "highest_filled_orbital": {"eV": 3.1, "percent_on_the_guest": 36}, "lowest_empty_orbital": {"eV": 10.72, "percent_on_the_guest": 4}}, "-3": {"nearest_atoms_Å": {"Al": [2.17, 2.19, 2.22, 2.23]}, "largest_move_of_a_host_atom_Å": 2.93, "the_cell's_moment_μB": 0, "highest_filled_orbital": {"eV": 3.84, "percent_on_the_guest": 50}, "lowest_empty_orbital": {"eV": 11.04, "percent_on_the_guest": 1}}}}}, "structure": {"host": {"relaxed_in": "r²SCAN", "relaxed_by": "our DFT code", "cell": {"a": 4.759, "c": 12.996}, "sites": [["Al", "12c", 0, 0, 0.1481], ["O", "18e", 0.3064, 0, 0.25]], "starting_structure": "a measured one from the Crystallography Open Database"}, "defect_in_r²SCAN": {"supercell_vectors_Å": [[-4.759, -8.244, 0.0], [-9.519, 0.0, 0.0], [-4.759, -2.748, -8.664]], "the_16_nearest_atoms_from_the_guest_by_charge_Å": {"+5": [["O", -0.8, -1.32, 0.84], ["O", -0.64, 1.45, 0.82], ["O", -1.34, 0.03, -1.25], ["O", 1.66, 0.06, 0.84], ["O", 0.8, -1.15, -1.23], ["O", 0.88, 1.35, -1.22], ["Al", 0.06, 0.03, -2.76], ["Al", -2.39, -1.38, -0.45], ["Al", 2.47, 1.44, -0.19], ["Al", 2.51, -1.44, -0.45], ["Al", 0.0, 2.89, -0.48], ["O", -3.0, -0.09, 0.88], ["O", 1.73, -2.57, 0.88], ["Al", 0.09, -2.73, 1.75], ["Al", -2.36, 1.39, 1.75], ["O", 1.63, 2.7, 0.87]], "+3": [["O", -0.89, 1.36, 0.69], ["O", 1.62, 0.09, 0.69], ["O", -0.73, -1.45, 0.69], ["Al", 0.0, 0.0, -2.34], ["O", 0.76, -1.58, -1.74], ["O", -1.75, 0.13, -1.74], ["O", 0.98, 1.46, -1.74], ["Al", 0.01, -2.81, -0.33], ["Al", -2.44, 1.4, -0.33], ["Al", 2.43, 1.42, -0.33], ["Al", 2.38, -1.38, 1.45], ["Al", -2.38, -1.37, 1.45], ["Al", 0.01, 2.75, 1.45], ["O", 0.95, -1.38, 2.78], ["O", -1.67, -0.13, 2.78], ["O", 0.72, 1.51, 2.78]], "+1": [["O", 1.9, -0.01, -0.01], ["O", -0.94, -1.65, 0.01], ["O", -0.94, 1.65, -0.01], ["Al", 0.0, 0.0, 2.26], ["Al", 0.0, 0.0, -2.26], ["O", -1.75, -0.13, 2.25], ["O", 0.99, -1.45, 2.26], ["O", 0.77, 1.58, 2.26], ["O", -1.75, 0.13, -2.26], ["O", 0.99, 1.45, -2.26], ["O", 0.77, -1.58, -2.26], ["Al", -2.45, -1.43, 0.87], ["Al", -2.45, 1.43, -0.87], ["Al", -0.01, 2.85, 0.87], ["Al", -0.01, -2.85, -0.88], ["Al", 2.47, -1.41, 0.87]], "-3": [["Al", 0.69, 1.75, 1.04], ["Al", -1.95, 0.08, -0.93], ["Al", 0.76, -1.13, 1.73], ["Al", 0.63, -1.49, -1.52], ["O", -0.13, -2.73, -0.19], ["Al", 2.74, -0.01, -0.57], ["O", -1.07, -1.22, -2.3], ["O", 1.59, 0.07, -2.31], ["O", 1.29, 0.45, 2.47], ["O", 2.5, -0.8, 1.07], ["O", -1.0, -1.44, 2.25], ["O", -1.07, 1.39, -2.27], ["O", 2.33, 1.69, 0.04], ["O", -0.88, 1.59, 2.28], ["O", -0.31, 2.96, 0.03], ["O", -2.54, 1.6, -0.04]]}}}, "notes": {"on all the methods": ["Charges from +5 to −3 were calculated, in a supercell of 80 atoms whose images lie 9.5 Å apart. There, at one mean-value k-point, away from Γ, VASP relaxed 165 defect structures with PBEsol, and then, with r²SCAN, the best at each charge that the defect held. A relaxation stops, often at its first step in the second functional, once it is predicted to gain under 4 meV more in the first or 8 meV in the second (16 after its first step), and that gain is counted. One that runs out of steps may have up to 50 meV left. The size correction (after Kumagai and Oba) uses a static permittivity of 9.4 to 11.4 by axis. Of the structures in PBEsol, 108 began from random places, at charges of +5, +4, +3, +2, +1, 0, −1, −2 and −3. Where PBEsol left other forms near the best there, the lowest few were relaxed in r²SCAN too. Last, 16 in PBEsol began from the best structure of a nearby charge. That stage, with its finds carried to nearby charges, lowered the first supercell's own state by 0.48 eV at +4, 0.50 eV at +3, 0.36 eV at +2 and 1.45 eV at +1. After all that, two more structures were supplied, since other runs of ours suggested a lower state or a further stable charge. At −2 and −3 there were two that we had reached by relaxations, at this charge or others, from a starting structure with the guest in a host atom's place and that atom beside it. Each was relaxed in r²SCAN in the first supercell and, if it was sound there, in the larger one, which decides. That lowered r²SCAN's own state by 0.53 eV at −2 and 1.07 eV at −3. Each form that we had reached so was also tried in PBEsol at any nearby charge where it seemed promising, and only the best were supplied.", "But for what was supplied, only its likeliest places and some random ones were calculated, so a lower one may have been missed.", "A guest that takes a host atom's site, and leaves that atom between the others, can count as this defect too, but the search often misses such forms. The values aren't compared with those of the two as separate defects, which may cost less.", "At a charge of +5 it has in effect taken one Al's site in the first supercell, so the atom without a site is the host's.", "At a charge of −3 it has in effect taken one O's site in the first supercell, so the atom without a site is the host's.", "Only the nearest neighbours are listed, so longer bonds may be left out.", "Every value leaves out spin–orbit coupling, which in r²SCAN hardly changes the host's gap.", "The host was relaxed with its symmetry kept. On a coarser k-mesh that both codes took, VASP's gap with the supercell's PAW files differs from our DFT code's in HSE06 by −0.025 eV (−0.3%), and in DD-RSH-CAM by −0.117 eV (−1.2%). The conduction-band bottom is set by our DFT code's gap, so depths below it from VASP's cells would change by as much against VASP's own.", "DD-RSH-CAM's share of exact exchange comes from the electronic permittivity in r²SCAN, and wasn't made self-consistent. Fitted to the screening in the random-phase approximation on r²SCAN's bands, its inverse range is 1.56 Å⁻¹.", "The search can still miss a lower structure. In 91 settled defects of a random sample, twelve further random starting structures at each charge that they held lowered the least energy at some Fermi level by over 0.1 eV in 11, in r²SCAN's first supercell. The median of those falls was 0.4 eV (17% of the gap), and the largest 1.9 eV. Counting unstable charges too, 27 of 424 states fell by over 0.1 eV. This record's values include no such further random structures.", "At a charge of +4 and +2, the stage with random starts replaced the search's earlier state, for a gain of under 0.5 eV. That earlier state didn't go on to any larger supercell or hybrid, where it could be the lower. ", "To scale any error here, 0.1 eV is 1.2% of this crystal's gap in HSE06. The tests and other runs of ours that the methods' notes cite mostly used earlier builds of the programs."], "on r²SCAN": ["Aligned by the mean electrostatic potential, HSE06's valence-band top lies 0.88 eV below r²SCAN's, and its conduction-band bottom 0.07 eV above r²SCAN's, whose gap is 7.15 eV with the supercell's settings. Unless it is said below, a deep level stays put while those edges move, so its depth changes by that edge's shift.", "With r²SCAN, VASP also relaxed the states that are stable or nearly so in a larger supercell, of 190 atoms whose images lie 12.7 Å apart, and corrected them likewise. That changed their energies by −0.33 eV at +5, −0.04 eV at +4, −0.12 eV at +3, −0.16 eV at +2, −0.20 eV at +1, −0.20 eV at 0, −0.35 eV at −1, −0.18 eV at −2 and −0.20 eV at −3. The results include those changes, while the structures are the first cell's. Any other charge takes the change of the nearest one that was repeated. Counting from the valence-band top, the first cell alone gave (+5/+4) at 1.69 eV; (+4/+3) at 1.99 eV; (+3/+1) at 4.34 eV; (+1/−3) at 5.68 eV. A still larger cell might move (+5/+3) and the formation energy by up to as much again, either way.", "The level (+5/+3) takes more than one electron at once, but there the charge +4 lies 0.02 eV higher, so near that a negative U isn't shown. The level (+3/+1) takes more than one electron at once (negative U), and there the charge +2 lies 0.61 eV higher. The level (+1/−3) takes more than one electron at once (negative U), and there the charge 0 lies 1.35 eV higher, −1 lies 0.26 eV higher and −2 lies 0.52 eV higher.", "At a charge of −3, it has 4 Al at 2.15 to 2.22 Å, and one O atom has moved 2.9 Å away from it. At a charge of +1, it has 3 O at 1.90 Å and 2 Al at 2.26 Å, and 2 Al atoms have moved 0.9 Å away from it. At a charge of +3, it has 3 O at 1.76 Å, and 2 Al atoms have moved 1.5 to 1.6 Å away from it. At a charge of +5, it has 6 O at 1.76 to 2.02 Å, and one Al atom has moved 2.8 Å away from it.", "At a charge of −1 it or the atoms near it can rearrange, but the best such structure that was found misses being stable by 0.26 eV where it comes nearest: it has 1 O at 1.80 Å and 1 Al at 2.14 Å, and one O atom has moved 1.7 Å away from it.", "At a charge of +5 the defect can capture an electron from the conduction-band bottom, which frees 6.14 eV. The atoms then rearrange, by 20.4 amu^½ Å in mass-weighted distance, and give 2.43 eV to phonons, so the emission peaks at 3.72 eV. That relaxation includes its change of −0.25 eV from the first supercell to the larger one in r²SCAN, since that cell changed the two charges' energies unequally. Of the first supercell's 2.68 eV, 0.98 eV is the correction for the cell's size, mostly for the ions' polarisation beyond it. The motion and its forces are only those within the cell. An atom moves by 1.5 Å or more, even to the nearest copy of the final structure. Any error in HSE06's gap passes into these energies. This capture is at the level (+5/+4), 1.97 eV above the valence-band top and 6.14 eV below the conduction-band bottom. That isn't among the levels above, since the state at a charge of +4 misses being stable by 0.02 eV where it comes nearest. In that state, with one unpaired electron and 38% of the atoms' spin on one As, it has 3 O at 1.72 Å, and 2 Al atoms have moved 1.5 to 1.7 Å away from it. One pair of parabolas doesn't describe so long a move, so the phonons' energy, the Huang–Rhys factor and the barrier can't be trusted. In our tests of an earlier version of this method in GaN, emission peaks were 0.15 to 0.9 eV too low, or 4 to 26% of its gap.", "At a charge of +5 the correction for the cell's size is 6.5 eV. It takes the charge as a point, and hasn't been tested here at so high a charge, so what rests on that state is less sure than usual.", "With the Fermi level at the valence-band top, the formation energy is 13.48 eV at a charge of 0. By these runs that charge is never stable.", "With the Fermi level less than 1.21 eV above the valence-band top its energy is below zero, so it would form until it had pushed the Fermi level back.", "The size correction reaches 6.5 eV in the first supercell, so the energy at a charge of +5, +4 and +3 is less sure. HSE06 often makes so wide a gap too narrow, by a few tenths of an eV or, in the widest, by over 2 eV, so levels may lie further from one edge or both than is given, and one just inside the true gap may be missed. The edges' error also passes into the formation energies of charged states, and of those with a shallow or localised carrier.", "The chemical potentials rest on energies at 0 K in r²SCAN, by our DFT code, of the elements, the host and any competing phases, each relaxed within its symmetry and searched for lower magnetic states in small cells. Those phases were picked from lists of known and predicted crystals by earlier calculations and learned potentials' estimates, so one may have been missed. Unmeasured cells that seem to be only the host with a little of the guest weren't counted."], "on HSE06": ["Our DFT code then relaxed the perfect cell and eleven of the defect's structures in HSE06, on the same lattice. The perfect cell's atoms hardly moved. The valence-band top and the gap of 8.12 eV are HSE06's by our DFT code for the crystal's own cell, whose atoms were relaxed likewise, but on a k-mesh and with its symmetry kept. That widened the gap by 0.01 eV.", "At each structure's end our DFT code searched for a lower electronic state, with the net spin free. The atoms were held in that search, so it can miss a state that is lower only once they have moved. For the states that count it found none more than 0.03 eV lower.", "Last, this hybrid relaxed the defect straight from each supplied structure. At −2 and −3 that gave the state that counts, whose gain on relaxing is from there.", "With r²SCAN, VASP also relaxed the states that are stable or nearly so in a larger supercell, of 190 atoms whose images lie 12.7 Å apart, and corrected them likewise. That changed their energies by −0.33 eV at +5, −0.04 eV at +4, −0.12 eV at +3, −0.16 eV at +2, −0.20 eV at +1, −0.20 eV at 0, −0.35 eV at −1, −0.18 eV at −2 and −0.20 eV at −3. HSE06 wasn't run in that cell, and its energies at those charges are given the same changes. A still larger cell might move a level by up to as much again, either way. Any other charge takes the change of the nearest one that was repeated.", "As the Fermi level rises through the gap, the defect's charge goes from +5 to +3, then +1, then −3. (+5/+3) lies 1.93 eV above the valence-band top and 6.19 eV below the conduction-band bottom. It takes more than one electron at once (negative U), and there the charge +4 lies 0.15 eV higher. (+3/+1) lies 4.27 eV above the valence-band top and 3.85 eV below the conduction-band bottom. It takes more than one electron at once (negative U), and there the charge +2 lies 0.75 eV higher. (+1/−3) lies 5.59 eV above the valence-band top and 2.53 eV below the conduction-band bottom. It takes more than one electron at once (negative U), and there the charge 0 lies 1.49 eV higher, −1 lies 0.30 eV higher and −2 lies 0.64 eV higher.", "Counting from the valence-band top, the study from r²SCAN's energies, in HSE06's gap of 8.11 eV on r²SCAN's structure, has (+5/+3) at 1.94 eV; (+3/+1) at 4.30 eV; (+1/−3) at 5.68 eV.", "At a charge of −3, it has 4 Al at 2.16 to 2.23 Å, and one O atom has moved 2.9 Å away from it. At a charge of +1, it has 3 O at 1.89 Å and 2 Al at 2.26 Å, and 2 Al atoms have moved 0.9 Å away from it. At a charge of +3, it has 3 O at 1.75 Å, and 2 Al atoms have moved 1.5 to 1.6 Å away from it. At a charge of +5, it has 6 O at 1.75 to 2.00 Å, and one Al atom has moved 2.8 Å away from it.", "At a charge of −1 it can rearrange, but the best such structure that was found misses being stable by 0.30 eV where it comes nearest: it has 1 O at 1.79 Å and 1 Al at 2.15 Å, and one O atom has moved 1.7 Å away from it.", "The defect's own relaxation in HSE06 gained 0.01 eV at +5, 0.01 eV at +4, 0.01 eV at +3, 0.01 eV at +2, 0.01 eV at +1, 0.02 eV at 0, 0.02 eV at −1, 0.01 eV at −2 and 0.01 eV at −3.", "The following capture's numbers are only for information, and aren't settled, since one of its two states isn't counted as stable. At a charge of +5 the defect can capture an electron from the conduction-band bottom, which frees 6.04 eV. That relaxation includes its change of −0.25 eV from the first supercell to the larger one in r²SCAN, since that cell changed the two charges' energies unequally. Of the first supercell's 2.76 eV, 0.92 eV is the correction for the cell's size, mostly for the ions' polarisation beyond it. The motion and its forces are only those within the cell. An atom moves by 1.5 Å or more, even to the nearest copy of the final structure. By the forces that set off that motion, the phonons' mean energy is 85 meV, and so the Huang–Rhys factor is 29. That makes the band 1.09 eV wide at half its height in the cold, and 1.13 eV at 300 K. The two states' parabolas cross 1.2 eV up, which is the classical barrier to capture without light. Any error in HSE06's gap passes into these energies. This capture is at the level (+5/+4), 2.08 eV above the valence-band top and 6.04 eV below the conduction-band bottom. That isn't among the levels above, since the state at a charge of +4 misses being stable by 0.15 eV where it comes nearest. In that state, with one unpaired electron and 36% of the atoms' spin on one As, it has 3 O at 1.71 Å, and 2 Al atoms have moved 1.5 to 1.7 Å away from it.", "At a charge of +5 the correction for the cell's size is 4.8 eV. It takes the charge as a point, and hasn't been tested here at so high a charge, so what rests on that state is less sure than usual.", "HSE06 often makes so wide a gap too narrow, by a few tenths of an eV or, in the widest, by over 2 eV, so levels may lie further from one edge or both than is given, and one just inside the true gap may be missed."], "on DD-RSH-CAM": ["Our DFT code then relaxed the perfect cell and eleven of the defect's structures in DD-RSH-CAM, on the same lattice. The perfect cell's atoms hardly moved. The valence-band top and the gap of 9.99 eV are DD-RSH-CAM's by our DFT code for the crystal's own cell, whose atoms were relaxed likewise, but on a k-mesh and with its symmetry kept. That widened the gap by 0.01 eV. DD-RSH-CAM's share of exact exchange falls from 100% at short range to 32% at long range, which is the inverse of the crystal's electronic permittivity, and is half way between at 0.3 Å.", "At each structure's end our DFT code searched for a lower electronic state, with the net spin free. The atoms were held in that search, so it can miss a state that is lower only once they have moved. For the states that count it found none more than 0.03 eV lower.", "Last, this hybrid relaxed the defect straight from each supplied structure. At −2 and −3 that gave the state that counts, whose gain on relaxing is from there.", "With r²SCAN, VASP also relaxed the states that are stable or nearly so in a larger supercell, of 190 atoms whose images lie 12.7 Å apart, and corrected them likewise. That changed their energies by −0.33 eV at +5, −0.04 eV at +4, −0.12 eV at +3, −0.16 eV at +2, −0.20 eV at +1, −0.20 eV at 0, −0.35 eV at −1, −0.18 eV at −2 and −0.20 eV at −3. DD-RSH-CAM wasn't run in that cell, and its energies at those charges are given the same changes. A still larger cell might move a level by up to as much again, either way. Any other charge takes the change of the nearest one that was repeated.", "As the Fermi level rises through the gap, the defect's charge goes from +5 to +3, then +1, then −3. (+5/+3) lies 3.30 eV above the valence-band top and 6.69 eV below the conduction-band bottom. It takes more than one electron at once (negative U), and there the charge +4 lies 0.23 eV higher. (+3/+1) lies 5.53 eV above the valence-band top and 4.46 eV below the conduction-band bottom. It takes more than one electron at once (negative U), and there the charge +2 lies 0.83 eV higher. (+1/−3) lies 6.92 eV above the valence-band top and 3.07 eV below the conduction-band bottom. It takes more than one electron at once (negative U), and there the charge 0 lies 1.90 eV higher, −1 lies 0.49 eV higher and −2 lies 0.76 eV higher.", "Counting from the valence-band top, the study from r²SCAN's energies, in HSE06's gap of 8.1 eV, has (+5/+3) at 1.94 eV; (+3/+1) at 4.30 eV; (+1/−3) at 5.68 eV. That puts (+5/+3) 6.17 eV, (+3/+1) 3.81 eV and (+1/−3) 2.43 eV below HSE06's conduction-band bottom.", "At a charge of −3, it has 4 Al at 2.17 to 2.23 Å, and one O atom has moved 2.9 Å away from it. At a charge of +1, it has 3 O at 1.89 Å and 2 Al at 2.26 Å, and 2 Al atoms have moved 0.9 Å away from it. At a charge of +3, it has 3 O at 1.73 Å, and 2 Al atoms have moved 1.5 to 1.6 Å away from it. At a charge of +5, it has 6 O at 1.75 to 1.99 Å, and one Al atom has moved 2.8 Å away from it.", "At a charge of −1 it can rearrange, but the best such structure that was found misses being stable by 0.49 eV where it comes nearest: it has 1 O at 1.76 Å, and one O atom has moved 1.7 Å away from it.", "The defect's own relaxation in DD-RSH-CAM gained 0.06 eV at +5, 0.06 eV at +4, 0.07 eV at +3, 0.05 eV at +2, 0.04 eV at +1, 0.07 eV at 0, 0.10 eV at −1, 0.07 eV at −2 and 0.06 eV at −3.", "The following capture's numbers are only for information, and aren't settled, since one of its two states isn't counted as stable. At a charge of +5 the defect can capture an electron from the conduction-band bottom, which frees 6.46 eV. That relaxation includes its change of −0.25 eV from the first supercell to the larger one in r²SCAN, since that cell changed the two charges' energies unequally. Of the first supercell's 3.03 eV, 0.84 eV is the correction for the cell's size, mostly for the ions' polarisation beyond it. The motion and its forces are only those within the cell. An atom moves by 1.5 Å or more, even to the nearest copy of the final structure. By the forces that set off that motion, the phonons' mean energy is 80 meV, and so the Huang–Rhys factor is 35. That makes the band 1.11 eV wide at half its height in the cold, and 1.16 eV at 300 K. The two states' parabolas cross 1.2 eV up, which is the classical barrier to capture without light. Any error in DD-RSH-CAM's gap passes into these energies. This capture is at the level (+5/+4), 3.53 eV above the valence-band top and 6.46 eV below the conduction-band bottom. That isn't among the levels above, since the state at a charge of +4 misses being stable by 0.23 eV where it comes nearest. In that state, with one unpaired electron and 37% of the atoms' spin on one As, it has 3 O at 1.69 Å, and 2 Al atoms have moved 1.5 to 1.7 Å away from it.", "At a charge of +5 the correction for the cell's size is 4.7 eV. It takes the charge as a point, and hasn't been tested here at so high a charge, so what rests on that state is less sure than usual.", "In our tests on oxides of Zn, Cd or main-group metals, DD-RSH-CAM's gap was usually wider than the measured one, in nine of them by 0.7 eV on average. So this gap may be too wide, and levels may lie nearer one edge or both than is given."]}, "run_times": ["HSE06 single point, with a search for lower states, in our DFT code (80 atoms): 145 s on 8 vCPUs (AMD EPYC).", "HSE06 relaxation, with a search for lower states, in our DFT code (80 atoms): 60 s on 8 vCPUs (AMD EPYC).", "HSE06 band edges of the host in our DFT code (10 atoms): 10 s on 16 vCPUs (AMD EPYC).", "HSE06 relaxation of the host's own cell in our DFT code (10 atoms): 27 s on 8 vCPUs (Intel Xeon).", "HSE06 band edges of the host in our DFT code (10 atoms): 23 s on 8 vCPUs (AMD EPYC).", "HSE06 relaxation, with a search for lower states, in our DFT code, 9 runs (81 atoms): 12 to 26 s each on one H200.", "DD-RSH-CAM single point, with a search for lower states, in our DFT code (80 atoms): 190 s on 8 vCPUs (AMD EPYC).", "DD-RSH-CAM relaxation, with a search for lower states, in our DFT code, 2 runs (80 to 81 atoms): 142 to 553 s each on 8 vCPUs (AMD EPYC, Intel Xeon).", "DD-RSH-CAM band edges of the host in our DFT code (10 atoms): 16 s on 16 vCPUs (AMD EPYC).", "DD-RSH-CAM relaxation of the host's own cell in our DFT code (10 atoms): 128 s on 8 vCPUs (Intel Xeon).", "DD-RSH-CAM band edges of the host in our DFT code (10 atoms): 110 s on 8 vCPUs (Intel Xeon).", "DD-RSH-CAM relaxation, with a search for lower states, in our DFT code, 9 runs (81 atoms): 19 to 39 s each on one H200.", "HSE06 relaxation, with a search for lower states, in our DFT code, 3 runs (81 atoms): 13 to 23 s each on one H100.", "HSE06 single point, with a search for lower states, in our DFT code (81 atoms): 13 s on one H100.", "DD-RSH-CAM relaxation, with a search for lower states, in our DFT code, 2 runs (81 atoms): 20 to 27 s each on one H100.", "DD-RSH-CAM single point, with a search for lower states, in our DFT code (81 atoms): 15 s on one H200.", "HSE06 single point of a reference in our DFT code (2 atoms): 57 s on 8 vCPUs (AMD EPYC).", "r²SCAN single point, with a search for lower states, in our DFT code, 5 runs (80 to 81 atoms): 33 to 63 s each on 8 vCPUs (AMD EPYC, Intel Xeon).", "r²SCAN single point of a reference in our DFT code (2 atoms): 6 s on 8 vCPUs (AMD EPYC).", "G₀W₀ of the host in our DFT code (10 atoms): 29 s on 16 vCPUs (Intel Xeon).", "G₀W₀ of a doped supercell in our DFT code, 5 runs (81 atoms): 26 to 113 s each on 16 vCPUs (AMD EPYC)."]}